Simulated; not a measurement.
{"formula": "Ba2CuTeO6", "space_group": "P-1", "property": "magnetic ground state among collinear orders", "method": {"name": "r²SCAN", "program": "dft", "known_error": "On insulators without a U in our tests, it told rightly whether a magnet has a net moment or is an antiferromagnet in 124 of 135, missed measured ordered moments by 0.4 μB on average, and gave an order to 9 of 22 that really have none. Its competing phases and elements may have used one too. Put on one zero, their energies agreed within 0.13 meV per atom in nine of ten, but about one magnetic run in fifty ended in another state."}, "notes": ["The moments are spins alone, and a site's is that within a sphere whose radius is about 0.4 of its atom's shortest bond.", "A label such as O4 counts that element's sites, in the structure's order.", "The values with spin–orbit coupling rest on a further run, with no atom moved and the spins started along c. All the others leave it out."], "caution": "Some of these results are doubtful; see the notes after them.", "values": {"magnetic_order": "antiferromagnetic", "kind_of_order_is_decided_in_this_method": true, "net_moment_μB_per_formula_unit": 0.0, "site_moments_μB": {"Cu": [0.64, -0.64], "O4": [0.03, -0.03], "O2": [0.03, -0.03], "O6": [0.09, -0.09], "O3": [0.09, -0.09]}, "with_spin_orbit": {"sizes_of_spin_moments_μB": {"Cu": 0.64}}, "without_it_on_the_same_k_points": {"sizes_of_spin_moments_μB": {"Cu": 0.64}}, "list_of_orders": [{"order": "the ground state's order (spins opposed in all of the Cu–Cu pairs at 5.30 Å, half at 5.38 Å and all at 5.50 Å)", "energy_meV_per_magnetic_atom": -13.3}, {"order": "spins opposed in all of the Cu–Cu pairs at 5.30 Å, half at 5.38 Å and none at 5.50 Å", "energy_meV_per_magnetic_atom": -9.0}, {"order": "spins opposed in none of the Cu–Cu pairs at 5.30 Å, half at 5.38 Å and all at 5.50 Å", "energy_meV_per_magnetic_atom": -8.5}, {"order": "spins opposed in all of the Cu–Cu pairs at 5.30 Å, all at 5.38 Å and all at 5.50 Å", "energy_meV_per_magnetic_atom": -5.1}, {"order": "parallel spins", "energy_meV_per_magnetic_atom": 0}]}, "structure": {"cell": {"a": 5.722, "b": 5.878, "c": 10.138, "alpha": 74.19, "beta": 88.72, "gamma": 61.06}, "sites": [["Ba", "2i", 0.1278, 0.7388, 0.3772], ["Ba", "2i", 0.2929, 0.4345, 0.8517], ["Cu", "2i", 0.3962, 0.1837, 0.2152], ["Te", "1a", 0, 0, 0], ["Te", "1f", 0.5, 0, 0.5], ["O", "2i", 0.1547, 0.6386, 0.1251], ["O", "2i", 0.1622, 0.0957, 0.1268], ["O", "2i", 0.1665, 0.1998, 0.3757], ["O", "2i", 0.328, 0.8826, 0.9105], ["O", "2i", 0.3709, 0.2756, 0.5931], ["O", "2i", 0.3798, 0.7963, 0.6418]], "relaxed_in": "r²SCAN", "starting_structure": "a calculated one from the Open Quantum Materials Database"}, "ground_state": {"method": "r²SCAN", "program": "dft", "energy_above_hull_meV_per_atom": 0}, "notes_on_the_results": {"notes": ["By their coarse meshes of k-points, the list's energies can be several meV off.", "The crystal's relaxation began in space group C2/m with 20 atoms in the primitive cell, and didn't keep that symmetry.", "Spins are opposed in all of the Cu–Cu pairs at 5.25 Å and in none at 5.40 Å. The spins form alternating (1 0 −2) layers, 3.7 Å apart.", "This is the lowest state found from 13 collinear starts. The list's distances and energies, per Cu, are from rougher runs with fewer k-points, on the structure to which parallel spins first relaxed. With the two compared states relaxed and with the full k-points, this state lies 10.1 meV per Cu below parallel spins. The list leaves out further states, from −4.4 up.", "Parallel spins gain 12.1 meV per Cu by a distortion that changes the crystal's symmetry, to which an opposed order led, and the comparison allows for that.", "Without a U, the gap in r²SCAN of a compound with moments on an open d shell can be several times too narrow."]}}